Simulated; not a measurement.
{"formula": "MgB4", "space_group": "Pnma", "property": "point defect", "of": {"defect": "Si on B's site", "site": ["B", "4c", 0.0521, 0.25, 0.6478]}, "method": {"name": "HSE06 supercell at one k-point, with the atoms held where r²SCAN left them after a search in PBEsol, and corrected for its size", "program": "VASP 6.6.1, with our DFT code for the band gap and the permittivities, and pydefect 0.10.1 for the correction", "known_error": "Twenty donors' levels were 0.13 eV from measured ones on average, but the eight deeper than 0.1 eV were 0.3 off and the worst 1.2."}, "notes": ["VASP then ran HSE06 on one of the defect's structures and on the perfect cell, with the atoms held. Those are the states that were stable in r²SCAN or might become so, and the hybrid hasn't tested any other charge. The valence-band top is the perfect cell's highest level, moved by r²SCAN's step from its k-point to the true top, and the gap of 0.7 eV is HSE06's by our DFT code.", "Only the nearest neighbours are listed, so longer bonds may be left out."], "caution": "Some of these results are doubtful; see the notes after them.", "structure": {"cell": {"a": 5.483, "b": 4.38, "c": 7.398}, "sites": [["Mg", "4c", 0.043, 0.25, 0.1386], ["B", "4c", 0.0521, 0.25, 0.6478], ["B", "4c", 0.2214, 0.25, 0.8477], ["B", "8d", 0.1328, 0.0581, 0.4372]], "relaxed_in": "r²SCAN", "starting_structure": "a measured one from the Crystallography Open Database"}, "values": {"host_band_gap_eV": 0.67, "stable_charges": [1, 0], "further_charges_may_be_stable": true, "transition_levels": [{"charges": "+1/0", "above_valence_band_eV": null, "below_conduction_band_eV": null}]}, "ground_state": {"method": "r²SCAN", "program": "our DFT code", "energy_above_hull_meV_per_atom": 0, "magnetic_order": "none"}, "notes_on_the_results": {"notes": ["Charges from +1 to −1 were calculated, in a supercell of 120 atoms whose images lie 10.2 Å apart. There, at one k-point, VASP relaxed ten defect structures with PBEsol, and then, with r²SCAN, the best at each charge that the defect held. A relaxation stops, often at its first step in the second functional, once it is predicted to gain under 4 meV more in the first or 8 meV in the second, and that gain is counted. One that runs out of steps may have up to 50 meV left. The size correction (after Kumagai and Oba) uses a static permittivity of 11 to 37 by axis. Of three sites it is on the one that is lowest at a charge of +1, by 0.21 and 0.89 eV in PBEsol. Its other charges were started only there, and on another site its levels may differ.", "As the Fermi level rises through the gap, the defect's charge goes from +1 to 0. (+1/0) isn't settled: at a charge of 0, its electron might trap itself in so polar a crystal, and no distortion that would trap it was calculated. It isn't known whether the defect can turn negative.", "Counting from the valence-band top, the study from r²SCAN's energies, in the same gap, has (+1/0) not settled.", "At a charge of +1, it has 6 B at 1.87 to 1.99 Å, where B had 6 B at 1.75 to 1.82 Å.", "The remaining notes are on the crystal's structure and ground state.", "In r²SCAN, a gap as narrow as this crystal's is often half the real one, or less."]}, "run_times": {"this_property": ["Our DFT code, r²SCAN single point (20 atoms, 48 k-points): 4 s on 4 vCPUs (AMD EPYC).", "Our DFT code, HSE06 single point with band energies (20 atoms, 108 k-points, bands at 3 k-points): 43 s on 16 vCPUs (AMD EPYC).", "Our DFT code, r²SCAN single point with band energies (20 atoms, 96 k-points, bands at 4 k-points): 9 s on 4 vCPUs (Intel Xeon).", "Our DFT code, r²SCAN DFPT Γ-point phonons, permittivity and Born charges with their ground state (20 atoms, 120 k-points, 1,568-point k-mesh for the field's response in a reduced basis): 3.5 min on 16 vCPUs (AMD EPYC).", "pydefect, finite-size charge corrections, 10 runs: 2 s each on 4 vCPUs (AMD EPYC), summing to 20 s.", "Its runs, timed or not, include those on the perfect crystal, and the semilocal search for the defect's structures."]}}